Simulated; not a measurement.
{"formula": "Nb3SI4Br3", "space_group": "P3m1", "property": "electric field gradients and quadrupole couplings", "method": {"name": "r²SCAN+rVV10", "program": "dft", "known_error": "In our tests on 74 crystals, 83 quadrupole couplings of various elements lay typically 10% from the measured ones, and within 25% four times in five, though small ones can be far off."}, "notes": ["The gradients are for atoms at rest. Vzz is the tensor's principal value of largest size. A coupling is the size of eQVzz/h, for the isotope's tabulated quadrupole moment Q (Stone, IAEA, INDC(NDS)-0833, 2021). A site's number counts its element's sites in the structure's order.", "Spin–orbit coupling is left out, which can move the gradients at and beside I. In our tests it moved some heavy elements' by next to nothing, and Bi's in Bi₂Se₃ by over half."], "caution": "Some of these results are doubtful; see the notes after them.", "structure": {"cell": {"a": 7.447, "c": 6.57}, "sites": [["Nb", "3d", 0.1294, 0.8706, 0], ["S", "1a", 0, 0, 0.263], ["I", "1b", "1/3", "2/3", 0.7716], ["I", "3d", 0.5028, 0.4972, 0.2402], ["Br", "3d", 0.8351, 0.1649, 0.7446]], "relaxed_in": "r²SCAN+rVV10", "starting_structure": "a calculated one, made by putting other elements into a structure from the Materials Project or the Crystallography Open Database and relaxing it with the learned potential PET-OMat"}, "values": {"sites": {"Nb": {"Vzz_1e21_V_per_m2": -10.5, "asymmetry": 0.02, "isotope": "93Nb", "quadrupole_coupling_size_MHz": 80.9, "highest_NQR_line_MHz": 13.5}, "S": {"Vzz_1e21_V_per_m2": -2.8, "asymmetry": 0.0, "isotope": "33S", "quadrupole_coupling_size_MHz": 4.69, "highest_NQR_line_MHz": 2.35}, "I1": {"Vzz_1e21_V_per_m2": -13.0, "asymmetry": 0.0, "isotope": "127I", "quadrupole_coupling_size_MHz": 216, "highest_NQR_line_MHz": 64.8}, "I2": {"Vzz_1e21_V_per_m2": -27.8, "asymmetry": 0.91, "isotope": "127I", "quadrupole_coupling_size_MHz": 463, "highest_NQR_line_MHz": 124}, "Br": {"Vzz_1e21_V_per_m2": -13.1, "asymmetry": 0.49, "Vzz_axis": "at 88° to its shortest bond (to Nb)", "isotope": "79Br", "quadrupole_coupling_size_MHz": 97.5, "highest_NQR_line_MHz": 50.7}}}, "ground_state": {"method": "r²SCAN+rVV10", "program": "dft", "energy_above_hull_meV_per_atom": 0, "magnetic_order": "none"}, "notes_on_the_results": {"notes": ["By Löwdin's projections, Br's p orbital along the axis of Vzz holds 1.80 electrons, and the two across it 1.69 each on average. These counts move charge from anions to cations, so they compare only between sites with like neighbours, and to about 0.03 electron. In our tests an imbalance of under 0.2 electron followed the gradient poorly.", "Where the asymmetry is near 1, Vzz's sign and axis say little.", "The remaining notes are on the crystal's structure and ground state.", "At its size, the gap in r²SCAN+rVV10 is typically 20 to 40% too narrow, by our tests, and can be under half the real one."]}, "run_times": {"this_property": ["r²SCAN+rVV10 single point with electric field gradients (11 atoms, 150 k-points): 38 s on 4 vCPUs (Intel Xeon).", "r²SCAN+rVV10 single point (11 atoms, 150 k-points): 64 s on 4 vCPUs (Intel Xeon).", "Together these used 6.8 vCPU-minutes."]}}